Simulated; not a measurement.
{"film": "amorphous In–Ga–Zn oxide (In:Ga:Zn = 1:1:4)", "defect": "one added H", "method": "Plane-wave PAW DFT in VASP 6.6.1, with the potentials In_d, Ga_d_GW, Zn, O and H, at 450 eV, in a periodic amorphous cell of about 72 metal atoms, made self-consistent at the one k-point (¼, ¼, ¼). Each run begins with a rough one in PBEsol, which in a charged cell gives a BRMIX warning, as it starts from neutral atoms. Every run is a single point at a structure that r²SCAN relaxed in our DFT code, in a cell that a learned potential had quenched. A defect's structure is a minimum from a search about one site. It needn't be the lowest there, nor its charge the stable one. The cell has one defect for about 100 O, and a uniform background cancels any charge. Its O are matched to the perfect film's by the least movement, which also names any vacant site, and a distance from the defect is from the nearest of that site and its H. r²SCAN and LAK are meta-GGAs, and HSE06 is a screened hybrid. A shift is a core electron's binding energy, as XPS sees it, less its element's mean in the perfect cell. An initial-state shift has no hole, and is that of the depth of r²SCAN's 1s level, for the metals too. A shift with the hole comes from the cost in total energy of taking an electron from one atom's O 1s, In 3d, Ga 2p or Zn 2p shell and out of the cell, while the valence electrons relax, without spin, and the atoms and the other core electrons are held. That cost less the 1s level's depth is set against its mean over eight O, or two atoms of that metal, drawn at random from the perfect cell, and the difference is added to the initial-state shift. A defect's cell is aligned with the perfect one on the levels of the half of the atoms that lie furthest from the defect. The atoms described are any hydroxyl's O, the nearest metal to any H on metal and, where electrons are trapped, the nearby metal or pair of metals whose spheres gain most s electrons in r²SCAN. Beside an H, those must also match the metals that hold the electrons in our DFT code. If that leaves no O or no metal, the most changed one is added, which is that within 4 Å whose 1s level the defect moves most, up or down. In, Ga and Zn count as bonded to O within 2.65, 2.35 and 2.5 Å, and to H within 2.45, 2.2 and 2.25, and H to O within 1.3.", "film's_making": "The film is modelled by 6 cubic, periodic and stoichiometric cells of 156 atoms, with no surface and no hydrogen of their own. A learned potential cooled each from a melt, at 10 K/ps from 1,900 to 700 K, at no pressure. 2 more of this film's cells were dropped for beginning to crystallise. r²SCAN relaxed the cells to zero pressure, though a cube keeps a shear stress of about 1 GPa, and aged them: it put a vacancy (neutral, and +2) or a proton at each O, or a hydride beside each metal atom, relaxed, undid that and relaxed again, and kept any form that was over 0.04 eV lower with no O–O or metal–metal bond. A wider search can still find lower ones. A sputtered or ALD film isn't made so, and its structure may differ.", "known_errors": "An initial-state shift can have the wrong sign beside a defect: in our first 450 or so defects, r²SCAN's hole added 0.4 to 1.0 eV at a hydroxyl, and took 0.3 to 1.0 eV from a metal with trapped electrons, 0.2 ± 0.1 from a hydride's metal and 0.1 ± 0.2 from an O beside a vacancy. Beside a charged defect that was alone, with no free carriers, the shifts would be roughly 0.2 eV higher for each positive charge and lower for each negative one, which can be 100% of them, and that isn't added. The few drawn atoms leave the zero of the shifts with a hole unsure by about 0.04 eV, or 8% of a shift of 0.5 eV. In five defects' cells, a cutoff of 600 eV or four k-points moved r²SCAN's shifts by at most 0.01 eV, or 2% of their mean size. Between gases, such shifts were within about 5% of those of PySCF with all electrons, though each metal had only two or three gases. No larger cell was tried, and no second code has repeated a film.", "lab_check": "Against hydroxyls' measured O 1s shifts in eight crystalline hydroxides and oxyhydroxides, r²SCAN's were 14% (0.16 eV) off on average, mostly too small, which passes our bar of 25%. LAK's and HSE06's were 12% off. In amorphous InGaZnO₄, ZnGa₂O₄ and ZnAl₂O₄, seven separations of O 1s from a metal's line, less the same in that metal's own oxide, were 92% (0.23 eV) off in r²SCAN, which misses that bar, though the sources themselves scatter by 0.1 to 0.3 eV. The shifts of metal–metal bonds in GaSe and InSe had the right sign and were 33% too small, but are too few for a test. No shift at a vacancy or a hydride was checked.", "series": "XPS shifts: added H atoms in amorphous In–Ga–Zn oxide (In:Ga:Zn = 1:1:4)", "cell": {"name": "cell 1, site 103", "atoms_with_no_defect": "In12 Ga12 Zn48 O84", "side_Å": 12.49, "film's_density_g/cm³": 5.7}, "charge": "+1", "hydrogen_is": "a hydroxyl", "atoms_within_4_Å_of_the_defect_or_described_below,_by_their_numbers_in_this_cell,_xyz_in_Å": "H 156: 0.00 0.00 0.00; O 119: -0.79 -0.55 -0.31; O 98: 1.19 0.62 0.82; Zn 43: 2.19 0.20 -0.82; Zn 69: 0.27 -0.03 2.38; Zn 56: -0.38 -2.34 0.53; In 4: -2.35 0.79 0.24; Zn 61: -0.70 -0.79 -2.42; O 77: 0.99 0.24 -2.47; O 95: -1.60 0.79 2.26; Ga 22: 1.70 2.46 1.02; O 103: -0.43 -1.95 2.46; O 134: -1.73 2.75 -0.33; O 82: 2.19 2.33 -0.85; O 153: 1.23 -3.20 -0.08; O 92: -2.37 0.09 -2.52; O 125: 3.00 -1.65 -1.20; Zn 62: -2.22 -1.07 2.81; O 75: -0.22 -2.68 -2.70; O 81: -3.37 -1.40 1.26; In 3: 1.18 2.50 -2.69; Zn 68: 2.89 -2.54 0.56; Zn 65: 1.67 -2.85 -2.14; O 107: -1.81 -3.53 0.00", "about_this_form": ["The film doesn't go back once this defect is undone, so its changes include a lasting rearrangement."], "atoms": [{"line": "O 1s of atom 119", "is": "a hydroxyl's O", "neighbours_(and_how_many_O_each_metal_has)": "Zn at 2.01 Å (4 O), Zn at 2.12 Å (4 O), In at 2.14 Å (5 O); H at 1.011 Å", "from_the_defect_Å": 1.01, "in_the_perfect_film": "Zn at 1.95 Å (4 O), Zn at 2.09 Å (4 O), Zn at 2.12 Å (5 O), In at 2.13 Å (5 O)", "moved_from_there_Å": 0.32, "initial-state_shift_in_r²SCAN_eV": 0.94, "of_which_the_change_from_the_perfect_film_eV": 1.03, "shift_with_the_hole_eV": {"r²SCAN": 1.45, "LAK": 1.57, "HSE06": 1.48}}, {"line": "In 3d of atom 4", "is": "the most changed metal within 4 Å", "neighbours": "O at 2.08, 2.13, 2.14, 2.16 and 2.62 Å; nearest metal Zn at 3.02 Å", "from_the_defect_Å": 2.49, "in_the_perfect_film": "O at 2.12, 2.13, 2.15, 2.22 and 2.46 Å; nearest metal Zn at 2.98 Å", "moved_from_there_Å": 0.27, "initial-state_shift_in_r²SCAN_eV": 0.73, "of_which_the_change_from_the_perfect_film_eV": 0.32, "shift_with_the_hole_eV": {"r²SCAN": 0.72, "LAK": 0.77, "HSE06": 0.76}}], "other_atoms_within_4_Å": {"columns": "the atom (and its neighbours), its distance from the defect in Å, its initial-state shift in r²SCAN, and the change in that from the perfect film, in eV", "rows": ["O 98 (GaZn2, was GaZn3) 1.57 0.02 0.25", "Zn 43 (5 O) 2.35 0.19 0.32", "Zn 69 (4 O) 2.40 0.17 0.14", "Zn 56 (4 O) 2.42 0.01 0.21", "Zn 61 (4 O) 2.64 0.03 0.11", "O 77 (InGaZn2) 2.67 0.28 0.18", "O 95 (In2Zn2) 2.88 0.57 0.12", "Ga 22 (5 O) 3.16 -0.03 0.00", "O 103 (Zn4) 3.17 0.26 0.11", "O 134 (InGaZn) 3.27 0.40 0.15", "O 82 (InGaZn3, was InGaZn2) 3.31 -0.26 -0.30", "O 153 (Zn4) 3.43 0.01 -0.07", "O 92 (Zn3, was InZn3) 3.46 -0.16 -0.03", "O 125 (GaZn3) 3.62 0.21 -0.08", "Zn 62 (4 O) 3.73 0.16 0.14", "O 75 (Zn4) 3.81 0.29 0.05", "O 81 (InGaZn2, was GaZn2) 3.86 0.18 0.38", "In 3 (5 O) 3.86 0.13 -0.04", "Zn 68 (4 O) 3.89 0.34 0.06", "Zn 65 (5 O) 3.93 -0.09 -0.19", "O 107 (GaZn3) 3.97 -0.03 0.06"]}, "initial-state_shifts_in_r²SCAN_of_the_cell's_83_O_other_than_a_hydroxyl's": {"mean_change_from_the_perfect_film_of_the_12_within_4_Å_eV": 0.07, "greatest_eV": {"here": 0.88, "at_the_same_sites_in_the_perfect_film": 0.8}, "number_over_+0.8_eV": {"here": 2, "at_the_same_sites_in_the_perfect_film": 1}}, "rough_addition_to_the_shifts_beside_the_defect_if_it_were_alone,_with_no_background_or_free_carriers,_as_a_point_charge_in_the_film's_calculated_static_permittivity_eV": 0.22, "mean_seconds_for_one_hole_on_16_vCPUs,_with_the_last_two_starting_from_r²SCAN's_orbitals": {"the start in PBEsol": 200, "r²SCAN": 318, "LAK": 378, "HSE06": 2165}, "run_times": ["r²SCAN ground state, with core levels and field gradients, in VASP, 2 runs (156 to 157 atoms): 375 to 739 s each on 16 vCPUs (AMD EPYC, Intel Xeon).", "single points with a core hole in r²SCAN, then LAK, then HSE06, in VASP, 2 runs (157 atoms): 2,660 to 3,464 s each on 16 vCPUs (AMD EPYC, Intel Xeon).", "LAK ground state, with core levels and field gradients, in VASP (157 atoms): 597 s on 16 vCPUs (Intel Xeon).", "HSE06 ground state, with core levels and field gradients, in VASP (157 atoms): 2,040 s on 16 vCPUs (AMD EPYC)."]}